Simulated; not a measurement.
{"formula": "FrAgThTe3", "space_group": "Cmcm", "property": "electric field gradients and quadrupole couplings", "method": {"name": "r²SCAN+rVV10", "program": "dft", "known_error": "In our tests on 74 crystals, 83 quadrupole couplings of various elements lay typically 10% from the measured ones, and within 25% four times in five, though small ones can be far off."}, "notes": ["The gradients are for atoms at rest. Vzz is the tensor's principal value of largest size. A coupling is the size of eQVzz/h, for the isotope's tabulated quadrupole moment Q (Stone, IAEA, INDC(NDS)-0833, 2021). A site's number counts its element's sites in the structure's order.", "Spin–orbit coupling is left out, which can move the gradients at and beside Th and Te. In our tests it moved some heavy elements' by next to nothing, and Bi's in Bi₂Se₃ by over half.", "We haven't compared a gradient at Fr and Th with measurement, so the known error doesn't cover it.", "The remaining notes are on the crystal's structure and ground state.", "Nearly all the compounds of Fr from which the hull is built are copies of like elements' compounds, so a missing competing phase is likelier than usual.", "r²SCAN+rVV10 puts Cu's and Ag's filled d levels too high, so such a compound's gap is typically 0.6 to 1.1 eV too narrow, and can close.", "With spin–orbit coupling a gap in r²SCAN+rVV10 is usually too narrow, so it needn't be nearer the real one than the gap without."], "caution": "Some of these results are doubtful; see the notes after them.", "structure": {"cell": {"a": 4.548, "b": 16.923, "c": 11.756}, "sites": [["Fr", "4c", 0, 0.2528, 0.25], ["Ag", "4c", 0, 0.5371, 0.25], ["Th", "4a", 0, 0, 0], ["Te", "4c", 0, 0.937, 0.25], ["Te", "8f", 0, 0.3755, 0.5478]], "relaxed_in": "r²SCAN+rVV10", "starting_structure": "a guess, made by putting other elements into a known structure and scaling its cell"}, "values": {"sites": {"Fr": {"Vzz_1e21_V_per_m2": 9.43, "asymmetry": 0.32}, "Ag": {"Vzz_1e21_V_per_m2": -1.32, "asymmetry": 0.52}, "Th": {"Vzz_1e21_V_per_m2": 8.19, "asymmetry": 0.17, "Vzz_axis": "at 45° to its shortest bond (to Te)", "isotope": "229Th", "quadrupole_coupling_size_MHz": 616, "highest_NQR_line_MHz": 184}, "Te1": {"Vzz_1e21_V_per_m2": -10.9, "asymmetry": 0.95}, "Te2": {"Vzz_1e21_V_per_m2": 15.9, "asymmetry": 0.09}}}, "ground_state": {"method": "r²SCAN+rVV10", "program": "dft", "energy_above_hull_meV_per_atom": 0, "magnetic_order": "none"}, "notes_on_the_results": {"notes": ["Where the asymmetry is near 1, Vzz's sign and axis say little."]}, "run_times": {"this_property": ["r²SCAN+rVV10 single point with electric field gradients (12 atoms, 96 k-points): 59 s on 4 vCPUs (Intel Xeon)."]}}